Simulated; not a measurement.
{"formula": "Sr2CaP2", "space_group": "Ibam", "property": "point defect", "of": {"defect": "Eu on Ca's site"}, "method": {"name": "HSE06 supercell at one k-point, with the atoms held where r²SCAN+rVV10 left them after a search in PBEsol, and corrected for its size", "program": "VASP 6.6.1, with our DFT code for the band gap and the permittivities, and pydefect 0.10.1 for the correction", "known_error": "Levels of a 4f shell weren't checked against measurement, but in r²SCAN Eu's lay 1.1 and 2.9 eV nearer the valence band, in two crystals, than an empirical model of spectra puts them."}, "notes": ["Charges from +3 to −3 were calculated, in a supercell of 50 atoms whose images lie 11.9 Å apart. There, at one mean-value k-point, away from Γ, VASP relaxed 24 defect structures with PBEsol, and then, with r²SCAN+rVV10, the best at each charge that the defect held. A relaxation stops, often at its first step in the second functional, once it is predicted to gain under 4 meV more in the first or 8 meV in the second, and that gain is counted. One that runs out of steps may have up to 50 meV left. The size correction (after Kumagai and Oba) uses a static permittivity of 11 to 43 by axis.", "Where Eu has a partly filled d or f shell, its levels are less sure, since its structures and spins come from semilocal functionals, and a hybrid too can misplace such a shell. Spin–orbit coupling is left out, though it is strong in the f shell of Eu.", "Each charge's spin was set by Hund's rule. Only the nearest neighbours are listed, so longer bonds may be left out.", "The remaining notes are on the crystal's structure and ground state.", "The gap in r²SCAN+rVV10 is typically 20 to 30% too narrow, by our tests."], "values": {"host_band_gap_eV": 1.96, "stable_charges": [1, 0], "transition_levels": [{"charges": "+1/0", "above_valence_band_eV": 0.13, "below_conduction_band_eV": 1.83}]}, "structure": {"cell": {"a": 7.665, "b": 11.888, "c": 6.544}, "sites": [["Sr", "8j", 0.1401, 0.3535, 0], ["Ca", "4a", 0, 0, 0.25], ["P", "8j", 0.2471, 0.1105, 0]], "relaxed_in": "r²SCAN+rVV10", "starting_structure": "a calculated one from the Alexandria database"}, "ground_state": {"method": "r²SCAN+rVV10", "program": "our DFT code", "energy_above_hull_meV_per_atom": 49, "magnetic_order": "none"}, "notes_on_the_results": {"notes": ["VASP then ran HSE06 on three of the defect's structures and on the perfect cell, with the atoms held. Those are the states that were stable in r²SCAN or might become so, with any other spin that lay lowest in PBEsol but that neither of the two could hold, and the hybrid hasn't tested any other charge. The valence-band top is the perfect cell's highest level, moved by r²SCAN's step from its k-point to the true top, and the gap of 2.0 eV is HSE06's by our DFT code.", "As the Fermi level rises through the gap, the defect's charge goes from +1 to 0. (+1/0) lies 0.13 eV above the valence-band top and 1.83 eV below the conduction-band bottom. No negative state was found to be stable in the gap (though the crossing (0/−1) lies only 0.18 eV inside the conduction band).", "Counting from the valence-band top, the study from r²SCAN+rVV10's energies, in the same gap, has (+1/0) at 0.38 eV.", "At a charge of +1, with six unpaired electrons and 96% of the atoms' spin on one Eu, it has 4 P at 2.81 Å and 2 Ca at 3.30 Å, where Ca had 4 P at 2.83 Å and 2 Ca at 3.27 Å. At a charge of 0, with seven unpaired electrons and 99% of the atoms' spin on one Eu, it has 4 P at 2.85 Å and 2 Ca at 3.27 Å, where Ca had 4 P at 2.83 Å and 2 Ca at 3.27 Å."]}, "run_times": {"this_property": ["Our DFT code, r²SCAN single point, 2 runs (10 atoms): 6 s (32 k-points) and 10 s (144 k-points) on 4 vCPUs (AMD EPYC).", "Our DFT code, r²SCAN single point with band energies, 3 runs (10 atoms): from 7 s (32 k-points, bands at 4 k-points) to 14 s (32 k-points, bands at 63 k-points) on 4 vCPUs, summing to 33 s.", "Our DFT code, HSE06 single point with band energies (10 atoms, 32 k-points, bands at 1 k-point): 48 s on 16 vCPUs (Intel Xeon).", "Our DFT code, r²SCAN DFPT Γ-point phonons, permittivity and Born charges with their ground state (10 atoms, 48 k-points, further k-points of its own for the field's response): 56 s on 16 vCPUs (AMD EPYC).", "Our DFT code, r²SCAN DFPT Γ-point phonons with their ground state (10 atoms, 240 k-points): 97 s on 16 vCPUs (Intel Xeon).", "pydefect, finite-size charge corrections, 27 runs: 2 to 3 s each on 4 vCPUs, summing to 65 s.", "Its runs, timed or not, include those on the perfect crystal, and the semilocal search for the defect's structures."]}}